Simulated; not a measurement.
{"formula": "Ba2InF7", "space_group": "P2_1/c", "property": "electronic permittivity and Born charges", "method": {"name": "HSE06 perturbation theory, with the ions held, on the structure from r²SCAN", "program": "dft", "known_error": "In our tests of HSE06 on 19 crystals without moments, the electronic permittivity was typically 2% from the measured one, and at worst 35% too low."}, "notes": ["The indices and the reflectance, at normal incidence, hold well below the gap and above the vibrations, and the polarisability is by Clausius and Mossotti's relation. A single permittivity is a mean over directions, and the single index and the reflectance follow from the mean electronic permittivity. The principal indices are listed lowest first, and the birefringence is their spread.", "Tensors have x along a and y in the plane of a and b, and a Born tensor is that of the atom at its site's listed position, with a row for each direction of the field. An element's sites are numbered in the structure's order.", "The structure's stability wasn't tested in HSE06.", "The remaining notes are on the crystal's structure and ground state.", "The gap of a halide in r²SCAN is typically 25 to 35% too narrow, by our tests."], "structure": {"cell": {"a": 5.736, "b": 12.905, "c": 8.69, "beta": 90.37}, "sites": [["Ba", "4e", 0.239, 0.2188, 0.4478], ["Ba", "4e", 0.241, 0.5614, 0.322], ["In", "4e", 0.2777, 0.6245, 0.7838], ["F", "4e", 0.0228, 0.6055, 0.5981], ["F", "4e", 0.0241, 0.7511, 0.8025], ["F", "4e", 0.1973, 0.6329, 0.02], ["F", "4e", 0.2132, 0.0376, 0.2796], ["F", "4e", 0.3931, 0.0737, 0.6279], ["F", "4e", 0.4837, 0.7357, 0.2971], ["F", "4e", 0.4861, 0.6067, 0.5797]], "relaxed_in": "r²SCAN", "starting_structure": "a calculated one from the Open Quantum Materials Database"}, "values": {"electronic_permittivity": 2.32, "refractive_index": 1.52, "principal_refractive_indices": [1.518, 1.525, 1.527], "birefringence": 0.009, "reflectance_below_the_gap": 0.043, "electronic_polarisability_Å3_per_formula_unit": 11.7, "electronic_permittivity_tensor": [[2.31, 0, 0.01], [0, 2.32, 0], [0.01, 0, 2.33]], "born_charges_e": [{"site": "Ba1", "mean": 2.65, "tensor": [[2.66, -0.04, 0.06], [-0.01, 2.53, -0.13], [0.03, -0.2, 2.76]]}, {"site": "Ba2", "mean": 2.65, "tensor": [[2.49, -0.03, -0.02], [-0.01, 2.84, 0.1], [0.02, 0.04, 2.63]]}, {"site": "In", "mean": 3.23, "tensor": [[3.27, -0.05, 0.06], [-0.06, 3.24, 0.15], [0.04, 0.07, 3.19]]}, {"site": "F1", "mean": -1.23, "tensor": [[-1.23, -0.02, -0.12], [-0.01, -1.18, 0], [-0.11, 0.01, -1.27]]}, {"site": "F2", "mean": -1.25, "tensor": [[-1.26, 0.12, 0.01], [0.13, -1.29, 0.03], [0, 0.06, -1.21]]}, {"site": "F3", "mean": -1.19, "tensor": [[-1.13, 0.11, 0.15], [0.12, -0.85, 0.06], [0.14, 0.04, -1.59]]}, {"site": "F4", "mean": -1.2, "tensor": [[-1.17, 0.15, -0.08], [0.12, -1.57, -0.13], [-0.09, -0.16, -0.87]]}, {"site": "F5", "mean": -1.21, "tensor": [[-1.26, -0.12, -0.15], [-0.13, -1.23, 0.35], [-0.14, 0.33, -1.15]]}, {"site": "F6", "mean": -1.24, "tensor": [[-1.21, 0.04, 0.05], [0.05, -1.38, -0.02], [0.06, -0.02, -1.13]]}, {"site": "F7", "mean": -1.21, "tensor": [[-1.17, -0.04, 0.04], [-0.04, -1.12, -0.03], [0.05, -0.02, -1.35]]}]}, "ground_state": {"method": "r²SCAN", "program": "dft", "energy_above_hull_meV_per_atom": 4, "magnetic_order": "none"}, "run_times": {"this_property": ["HSE06 single point (40 atoms, 4 k-points): 28 s on 16 vCPUs (Intel Xeon).", "HSE06 DFPT permittivity and Born charges with their ground state (40 atoms, 4 k-points, further k-points of its own for the field's response): 4.4 min on 16 vCPUs (Intel Xeon).", "Together these used 77 vCPU-minutes."]}}